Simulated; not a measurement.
{"formula": "Pb3TiO5", "space_group": "P2_1", "property": "Seebeck coefficient against doping and temperature", "of": {"carriers": "holes"}, "method": {"name": "Boltzmann equation at a constant relaxation time, on r²SCAN's bands with spin–orbit coupling", "program": "The DFT code and BoltzTraP2 26.3.1", "known_error": "In our only tests with gaps over 1 eV in r²SCAN, on three oxides and TiCoSb, whose gaps reach 2.2 eV, it fell short of all 14 measured coefficients, typically by a third. Our checks add no k-points between the lines that a note describes, so a value can occasionally be off by several times what they show, above all where many bands cross near an edge, as in a supercell."}, "notes": ["Each mass is that of one parabolic band with as many holes and the same conductivity or Seebeck coefficient.", "The values without an axis are for grains of all orientations side by side. In so low a symmetry the axes are the conductivity's principal ones, which are found anew at each doping and temperature.", "While one sign of carrier conducts, the coefficient depends on how the relaxation time changes with energy, and not on its length. The second set of values has scattering in proportion to the density of states, which in doped crystals missed measurements by more, nearly always falling short, and sometimes had the wrong sign.", "The highest power factor is sought among the dopings of 10¹⁷ to 10²¹ per cm³ that give the coefficient the carriers' own sign, and leave the Fermi level within 0.5 eV of the gap.", "Doping only moves the Fermi level in the static crystal's bands, which is crude at 10²¹ per cm³. Phonon drag and polarons are left out, and whether the crystal can be so doped or so heated isn't calculated.", "The remaining notes are on the crystal's structure and ground state.", "In a wide-gap oxide of Ti, V, Nb, Ta, Mo or W, the gap in r²SCAN is typically 0 to 15% below the measured edge of absorption, by our tests.", "With spin–orbit coupling a gap in r²SCAN is usually too narrow, so it needn't be nearer the real one than the gap without."], "structure": {"cell": {"a": 5.459, "b": 10.56, "c": 5.65, "beta": 93.63}, "sites": [["Pb", "2a", 0.0222, 0, 0.0096], ["Pb", "2a", 0.0091, 0.2711, 0.5024], ["Pb", "2a", 0.4727, 0.5167, 0.5488], ["Ti", "2a", 0.4714, 0.2793, 0.0465], ["O", "2a", 0.1436, 0.9558, 0.3947], ["O", "2a", 0.2014, 0.8154, 0.9011], ["O", "2a", 0.3266, 0.3598, 0.7862], ["O", "2a", 0.3191, 0.3471, 0.2959], ["O", "2a", 0.4117, 0.1117, 0.0399]], "relaxed_in": "r²SCAN", "starting_structure": "a calculated one from the Open Quantum Materials Database"}, "values": {"net_doping_per_cm3": [1e+18, 1e+19, 1e+20, 1e+21], "seebeck_coefficient_microvolt_per_K": {"300 K": [546, 350, 166, 57], "600 K": [648, 450, 258, 104], "900 K": [710, 512, 317, 139]}, "seebeck_coefficient_with_scattering_by_density_of_states_microvolt_per_K": {"300 K": [494, 298, 115, -16], "600 K": [578, 380, 187, 18], "900 K": [636, 438, 242, 59]}, "seebeck_coefficient_by_axis_microvolt_per_K": {"best conducting": {"300 K": [546, 349, 166, 62], "600 K": [650, 452, 261, 107], "900 K": [712, 514, 318, 138]}, "second": {"300 K": [547, 350, 165, 37], "600 K": [637, 439, 244, 131], "900 K": [687, 488, 292, 168]}, "third": {"300 K": [547, 350, 166, 75], "600 K": [660, 462, 271, 72], "900 K": [734, 536, 341, 105]}}, "conductivity_over_relaxation_time_1e18_per_ohm_m_s": {"300 K": [0.017, 0.17, 1.6, 10], "600 K": [0.013, 0.13, 1.2, 8.6], "900 K": [0.0091, 0.091, 0.88, 6.7]}, "conductivity_over_relaxation_time_by_axis_1e18_per_ohm_m_s": {"best conducting": {"300 K": [0.02, 0.2, 1.9, 13], "600 K": [0.016, 0.16, 1.5, 11], "900 K": [0.011, 0.11, 1.1, 8.3]}, "second": {"300 K": [0.017, 0.17, 1.7, 9.9], "600 K": [0.013, 0.13, 1.2, 7.5], "900 K": [0.0083, 0.083, 0.79, 6.4]}, "third": {"300 K": [0.013, 0.13, 1.2, 8.1], "600 K": [0.01, 0.1, 0.99, 7.4], "900 K": [0.0079, 0.078, 0.77, 5.4]}}, "fermi_level_below_the_valence_band_top_eV": {"300 K": [-0.1, -0.04, 0.03, 0.18], "600 K": [-0.27, -0.15, -0.02, 0.15], "900 K": [-0.47, -0.29, -0.11, 0.1]}, "conductivity_mass_in_electron_masses": {"300 K": [1.7, 1.7, 1.7, 2.7], "600 K": [2.2, 2.2, 2.3, 3.3], "900 K": [3.1, 3.1, 3.2, 4.2]}, "seebeck_mass_in_electron_masses": {"300 K": [1.5, 1.5, 1.5, 1.9], "600 K": [1.7, 1.7, 1.7, 1.9], "900 K": [1.8, 1.8, 1.8, 1.8]}, "highest_power_factor_over_relaxation_time_1e10_W_per_m_K2_s": {"300 K": 4.5, "600 K": 11, "900 K": 14}, "doping_at_that_power_factor_per_cm3": {"300 K": 1e+20, "600 K": 4e+20, "900 K": 6e+20}, "seebeck_coefficient_at_that_power_factor_microvolt_per_K": {"300 K": 144, "600 K": 155, "900 K": 177}, "gap_of_these_bands_eV": 2.86}, "ground_state": {"method": "r²SCAN", "program": "dft", "energy_above_hull_meV_per_atom": 32, "magnetic_order": "none"}, "notes_on_the_results": {"notes": ["The bands have a gap of 2.86 eV, against a gap of 3.03 eV without spin–orbit coupling.", "Within 0.3 eV of their top, the valence bands have maxima at the zone-boundary point k = (0, 0, 0.5) (one valley), at the zone-boundary point k = (0, 0.5, 0.5) (one valley, in one spin–orbit branch, 0.17 eV lower) and at the zone-boundary point k = (0.5, 0, 0) (one valley, 0.18 eV lower). Here k is in the reciprocal axes of the conventional cell. Valleys with a barrier of under 15 meV between them count as one. Where the coupling parts the spins, a valley that is named for a point may lie beside it. Where two bands cross, the interpolation can make the crossing look like a valley.", "The sums count the calculated bands' states within 1.2 eV of the band edges, with BoltzTraP2's limit on the Fermi function's argument (fd._FD_XMAX) set to 60. For the second set, our script finds the mean squared velocity at each energy in bins of 0.005 meV, on up to eight randomly shifted k-meshes.", "BoltzTraP2 interpolated the bands from 1,233 k-points that symmetry leaves distinct, and misses further points near the edges by about 1 meV. The crystal's lattice planes lie up to 10.6 Å apart, so each k-point near a band edge was put on a line of 16 across the zone, at right angles to those planes. As a check, the sums were repeated with lines of half as many, and with a Fourier series that is smoother from one line to the next, each time with other random shifts. That changes the given tables of Seebeck coefficients and conductivities by 4% or less, with a coefficient's size taken as at least 86 μV/K and at most 500."]}, "run_times": {"this_property": ["r²SCAN+SOC single point with band energies, 3 runs (18 atoms, 36 k-points): from 36 s (bands at 31 k-points) to 2.4 min (bands at 202 k-points) on 16 vCPUs (AMD EPYC), summing to 3.9 min.", "r²SCAN+SOC single point with band energies, 5 runs (18 atoms, 36 k-points): from 2.0 min to 8.7 min (both of those: bands at 199 k-points) on 16 vCPUs (Intel Xeon), summing to 26 min.", "BoltzTraP2, band interpolation and Boltzmann transport, 3 runs (18 atoms, 24 bands): from 24 s (675 irreducible k-points) to 47 s (1,233 irreducible k-points) on 4 vCPUs, summing to 98 s.", "BoltzTraP2, band interpolation and search for valleys (18 atoms, 24 bands, 245 irreducible k-points): 2 s on 4 vCPUs (Intel Xeon).", "Together these used 8.1 vCPU-hours."]}}